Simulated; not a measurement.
{"formula": "HPTeO5", "space_group": "P-1", "property": "orbital make-up of the electronic states", "method": {"name": "r²SCAN, with Löwdin's projections of the states", "program": "our DFT code", "known_error": "In our tests on 61 crystals, our DFT code and VASP agreed within 0.05 eV on a centre and 1 point on a share nine times in ten, but another choice of orbitals often changes a share by 10 to 60% of itself, and typically moves a centre by 0.1 eV, or by 0.3 for an early metal's d and 0.7 for a metal's p."}, "notes": ["Our DFT code projects the states on free atoms' orbitals, made orthogonal by Löwdin's method, and our own script averages over energy, so counts and shares are approximate.", "A shell's centre is the mean energy of the middle 80% of its filled states, over all its element's atoms, and its marks are the means around their 10% and 90% points. Its count includes its share of the bonds, so a formally empty shell has one too.", "What a shell has below the lowest energy that is counted, as in the 2s bands of N, O and F, is left out, so its count can be short.", "Energies are from the valence-band top, and states are counted down to −12 eV, or −17 for Te 5s. A shell may have gaps between its marks, so its centre is a mean and needn't be a level. Weight in a distant band can pull a mark far out, and the centre too.", "The shares of the highest filled and the lowest empty state are means over any states that are degenerate with them. Those within 0.3 eV can differ, since a flatter band nearby can outweigh that state.", "The rest of the states lies in shells that aren't named, such as most elements' outer s, or in no orbital, as between the atoms.", "These states are calculated without spin–orbit coupling, which would split Te 5p.", "The remaining notes are on the crystal's structure and ground state.", "The gap in r²SCAN is typically 20 to 30% too narrow, by our tests.", "With spin–orbit coupling a gap in r²SCAN is usually too narrow, so it needn't be nearer the real one than the gap without."], "structure": {"cell": {"a": 5.407, "b": 5.437, "c": 7.773, "alpha": 106.03, "beta": 107.14, "gamma": 96.37}, "sites": [["H", "2i", 0.1546, 0.5209, 0.1879], ["P", "2i", 0.4024, 0.0808, 0.7409], ["Te", "1a", 0, 0, 0], ["Te", "1h", 0.5, 0.5, 0.5], ["O", "2i", 0.15, 0.3723, 0.2371], ["O", "2i", 0.265, 0.1716, 0.8878], ["O", "2i", 0.2916, 0.8233, 0.1591], ["O", "2i", 0.3162, 0.2048, 0.5831], ["O", "2i", 0.3298, 0.7815, 0.6575]], "relaxed_in": "r²SCAN", "starting_structure": "a calculated one from the Alexandria database"}, "values": {"filled_shells": {"H 1s": {"electrons_per_atom": 0.3, "centre_eV": -7.68, "lower_mark_eV": -8.6, "upper_mark_eV": -5.4}, "P 3p": {"electrons_per_atom": 1.0, "centre_eV": -6.6, "lower_mark_eV": -8.3, "upper_mark_eV": -3.9}, "Te 5s": {"electrons_per_atom": 1.8, "centre_eV": -9.58, "lower_mark_eV": -13.3, "upper_mark_eV": -1.0}, "Te 5p": {"electrons_per_atom": 1.7, "centre_eV": -7.26, "lower_mark_eV": -9.6, "upper_mark_eV": -3.9}, "O 2p": {"electrons_per_atom": 4.9, "centre_eV": -4.54, "lower_mark_eV": -8.1, "upper_mark_eV": -2.2}}, "shares_within_0.3_eV_of_the_valence_band_top_percent": {"O 2p": 69, "Te 5s": 25, "Te 5p": 1, "P 3p": 1, "the rest": 4}, "shares_within_0.3_eV_of_the_conduction_band_bottom_percent": {"Te 5p": 67, "O 2p": 16, "H 1s": 1, "P 3p": 1, "the rest": 15}, "shares_of_the_highest_filled_state_percent": {"O 2p": 70, "Te 5s": 26, "P 3p": 1, "the rest": 3}, "shares_of_the_lowest_empty_state_percent": {"Te 5p": 68, "O 2p": 13, "H 1s": 1, "P 3p": 1, "the rest": 17}}, "ground_state": {"method": "r²SCAN", "program": "our DFT code", "energy_above_hull_meV_per_atom": 107, "magnetic_order": "none"}, "run_times": {"this_property": ["Our DFT code, r²SCAN single point with density of states (16 atoms, 100 k-points, 968-point k-mesh for the density of states): 2.4 min on 16 vCPUs (Intel Xeon)."]}}